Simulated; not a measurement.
{"formula": "RbAgSe4", "space_group": "P2_12_12_1", "property": "point defect", "of": {"defect": "Se vacancy", "site": ["Se", "4a", 0.1301, 0.6825, 0.6153]}, "method": {"name": "r²SCAN+rVV10 supercell at one k-point, searched from several starting structures in PBEsol, corrected for its size, and set against HSE06's band edges", "program": "VASP 6.6.1, with our DFT code for the band edges and the permittivity, and pydefect 0.10.1 for the correction", "known_error": "Seven anion vacancies' levels were 0.6 eV from measured ones on average; formation energies were 0.5 eV off for Schottky and Frenkel pairs, nearly all in halides, and a like calculation of neutral oxygen vacancies was 0.8 eV off."}, "notes": ["Charges from +2 to −2 were calculated, in a supercell of 48 atoms whose images lie 10.6 Å apart. There, at one mean-value k-point, away from Γ, VASP relaxed 17 defect structures with PBEsol, and then, with r²SCAN+rVV10, the best at each charge that the defect held. A relaxation stops, often at its first step in the second functional, once it is predicted to gain under 4 meV more in the first or 8 meV in the second, and that gain is counted. One that runs out of steps may have up to 50 meV left. The size correction (after Kumagai and Oba) uses a static permittivity of 8.6 to 9.8 by axis. Of three sites it is on the one that is lowest at a charge of 0, by 0.02 and 0.33 eV in PBEsol. Its other charges were started only there, and on another site its levels may differ. Of the four sites that Se has, only three were calculated.", "The remaining notes are on the crystal's structure and ground state.", "r²SCAN+rVV10 puts Cu's and Ag's filled d levels too high, so such a compound's gap is typically 0.6 to 1.1 eV too narrow, and can close."], "caution": "Some of these results are doubtful; see the notes after them.", "structure": {"cell": {"a": 5.765, "b": 8.852, "c": 13.274}, "sites": [["Rb", "4a", 0.1654, 0.055, 0.3388], ["Ag", "4a", 0.0353, 0.1349, 0.0661], ["Se", "4a", 0.0873, 0.5799, 0.9227], ["Se", "4a", 0.1301, 0.6825, 0.6153], ["Se", "4a", 0.135, 0.3626, 0.8168], ["Se", "4a", 0.1917, 0.8617, 0.1034]], "relaxed_in": "r²SCAN+rVV10", "starting_structure": "a measured one from the Crystallography Open Database"}, "values": {"host_band_gap_eV": 1.95, "stable_charges": [0, -1, -2], "further_charges_may_be_stable": true, "transition_levels": [{"charges": "0/-1", "above_valence_band_eV": 1.48, "below_conduction_band_eV": 0.47}, {"charges": "-1/-2", "above_valence_band_eV": 1.67, "below_conduction_band_eV": 0.28}], "formation_energy_with_fermi_level_at_valence_band_top_eV": {"0": 0.86, "-1": 2.34, "-2": 4.01}, "formation_energy_with_fermi_level_in_mid_gap_eV": 0.86, "growth_for_these_energies": {"favours_the_defect": "most", "chemical_potentials_from_elements_at_0_K_eV": {"Se": -0.03}, "in_equilibrium_with": ["solid AgSe₂ (structure by analogy)", "solid Rb₂Se₅ from the Materials Project", "solid RbAg₃Se₂ from the Materials Project"]}, "unpaired_electrons": {"0": 0, "-1": 1, "-2": 0}, "capture_of_a_carrier": {"charge_before": -1, "captures": "hole", "zero_phonon_line_eV": 1.48, "relaxation_energy_eV": 0.81, "mean_phonon_energy_meV": 9, "huang_rhys_factor": 94.6, "classical_barrier_to_nonradiative_capture_eV": 0.14, "emission_peak_if_radiative_eV": 0.67, "emission_width_at_300_K_eV": 0.48}}, "ground_state": {"method": "r²SCAN+rVV10", "program": "our DFT code", "energy_above_hull_meV_per_atom": 0, "magnetic_order": "none"}, "notes_on_the_results": {"notes": ["Aligned by the mean electrostatic potential, HSE06's valence-band top lies 0.32 eV below r²SCAN+rVV10's, and its conduction-band bottom 0.28 eV above r²SCAN+rVV10's, whose gap is 1.35 eV with the supercell's settings. Unless it is said below, a deep level stays put while those edges move, so its depth changes by that edge's shift.", "At a charge of 0, its nearest Se (at first 2.39 Å away) moves about 0.7 Å inwards, and its 2 nearest Ag (at first 2.61 Å away) move by up to 0.8 Å outwards and 0.3 Å inwards. At a charge of −1, with one unpaired electron and 77% of the atoms' spin on two Se, one Se atom nearby moves 2.2 Å, into the empty site (so that the vacancy is then on that atom's site), and then has 1 Se at 2.38 Å and 2 Ag at 2.59 to 2.69 Å, while one other Se atom moves 1.6 Å towards the site. At a charge of +1, with one unpaired electron and 35% of the atoms' spin on two Se, its nearest Se (at first 2.39 Å away) moves about 0.3 Å inwards, and its 2 nearest Ag (at first 2.61 Å away) move by 0.4 to 0.6 Å outwards. At a charge of −2, one Se atom nearby moves 1.5 Å, to lie between two empty sites, and then has 1 Se at 2.42 Å and 2 Ag at 2.71 Å, while one other Se atom moves 0.8 Å, and 4 atoms have between them formed 2 Se–Se bonds of 2.45 to 2.65 Å.", "At a charge of −1 the defect can capture a hole from the valence-band top, which frees 1.48 eV. The atoms then move, by 23.7 amu^½ Å in mass-weighted distance, and give 0.81 eV to phonons, so the emission peaks at 0.67 eV. Of that relaxation, 0.05 eV is the correction for the cell's size, mostly for the ions' polarisation beyond it. The motion and its forces are only those within the cell. By the forces that set off that motion, the phonons' mean energy is 9 meV, and so the Huang–Rhys factor is 95. That makes the band 0.20 eV wide at half its height in the cold, and 0.48 eV at 300 K. The two states' parabolas cross 0.14 eV up, which is the classical barrier to capture without light. Any error in HSE06's gap passes into these energies. Stiff modes rule the phonons' mean energy, so the Huang–Rhys factor is a lower bound. In our tests in GaN, this method's emission peaks were 0.15 to 0.9 eV too low.", "That near the conduction-band bottom, and at so high a charge, (−1/−2) may not lie in the gap at all, given the error of the correction for the cell's size.", "The energy at a charge of +1 turns on whether one of its orbitals shifts with a band edge from r²SCAN to HSE06, so neither that nor its levels are settled. Whether a charge more positive than 0 is stable isn't known, since that turns on an energy that this method can't give.", "These numbers aren't settled, and are only for information. With the Fermi level at the valence-band top, the formation energy came out at 1.52 eV at a charge of +2 and 0.85 eV at +1. Counted from the valence-band top, the runs put the level (+1/0) at 0.01 eV.", "By this method, the last electron at a charge of −2 is bound hardly more deeply, if at all, than one that traps itself in the perfect crystal, which gains 0.23 eV with its self-interaction avoided. So it may belong or pass to the host, and that charge may not be stable. The charge −1 is stable by only 0.09 eV, which is within this method's error, so it may not be stable at all. At a charge of −1 the vacancy has moved from the site that is named to a neighbouring one, which may be of another kind. Only the nearest neighbours are listed, so longer bonds may be left out."]}, "run_times": {"this_property": ["Our DFT code, r²SCAN single point (24 atoms, 16 k-points): 30 s on 4 vCPUs (AMD EPYC).", "Our DFT code, r²SCAN single point (24 atoms, 60 k-points): 22 s on 16 vCPUs (AMD EPYC).", "Our DFT code, r²SCAN single point with band energies, 2 runs (24 atoms, 16 k-points): 21 s (bands at 21 k-points) and 38 s (bands at 43 k-points) on 16 vCPUs (AMD EPYC).", "Our DFT code, r²SCAN single point with band energies, 2 runs (24 atoms): 36 s (16 k-points, bands at 6 k-points) and 49 s (32 k-points, bands at 4 k-points) on 4 vCPUs (AMD EPYC).", "Our DFT code, HSE06 single point with band energies (24 atoms, 16 k-points, bands at 3 k-points): 4.8 min on 32 vCPUs (AMD EPYC).", "Our DFT code, r²SCAN DFPT Γ-point phonons, permittivity and Born charges with their ground state (24 atoms, 36 k-points, further k-points of its own for the field's response): 6.9 min on 16 vCPUs (AMD EPYC).", "pydefect, finite-size charge corrections, 17 runs: 2 to 3 s each on 4 vCPUs (AMD EPYC), summing to 41 s.", "Its runs, timed or not, include those on the perfect crystal, and any on an element, but not those behind its hull of competing phases."]}}